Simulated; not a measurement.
{"material": "amorphous SiO₂/largely crystalline HfO₂ with an oxide layer of 75% Ba and 25% Sr", "family": "dipole layers between amorphous silica and largely crystalline hafnia", "design": {"dopant": "Sr", "codopant": "Ba", "share": 75}, "added_cations_1e14_per_cm2": {"Ba": 5.44, "Sr": 1.81}, "method": "Learned potentials made this structure. NEP89 quenched the two films, and PET-MAD relaxed them, and then, with every mass set to 25 u, melted the middle of the stack at 5000 K, held it at 3200 K for 4.5 ps, cooled it to 1400 K in 9 ps and then to 100 K, and relaxed it. r²SCAN at 500 eV (PAW, Γ point, dipole correction) then relaxed it for up to 12 steps, towards 0.12 eV/Å. Atoms tagged 0 stayed where the potentials put them, and those tagged 2 moved as one body. The undoped stacks' and crystalline oxides' values were calculated beforehand in the DFT code, with the same PAW files. A threshold shift is the vacuum step of a blank, which is the same stack with a layer of HfO₂, less this stack's.", "check_against_measurements": "This method missed its check: for six elements, differences between mean shifts were 0.32 V off, where 0.25 was allowed and predicting no change gives 0.44. That supports a large change's direction, and not its size. The other quantities are unchecked. No measured shift was compared for Ba. Measured with Sr alone, in other stacks: the most negative of five caps of unknown dose (Kirsch et al., Applied Physics Letters, 2008), whose shifts were 0.25 to 0.6 V in size (Sivasubramani et al., VLSI Symposium 2007).", "limits": "There is no silicon channel, gate metal or fixed charge, and the layer was put at the interface by hand. The potentials have no explicit long-range electrostatics. PET-MAD's energies favour large dipoles more than r²SCAN's do, so it probably exaggerates differences between layers. The slab's free faces can set its gap. The melt's height is fixed by an assumed volume for each oxide, which the added thickness mostly repeats.", "note": "This is one small glass. Its step scatters from glass to glass by 0.6 to 1.2 V, depending on the layer, so only the mean of many is a prediction. A state's shares are as the DFT code divides it among the atoms, and another division would give other shares.", "zero_of_the_shifts": "The blank only adds HfO₂ to HfO₂, which should shift nothing, yet its vacuum step lies 0.26 ± 0.05 V from that of the stack with no layer, for an unknown cause. So the zero of these shifts is unsure by about that much, and those from the blank were mostly more negative than the measured ones.", "threshold_shift_of_all_cells_V": {"mean": -1.369, "standard_error": 0.078, "cells": 128, "mean_from_the_stack_with_no_layer": -1.104}, "r2SCAN": {"vacuum_step_hafnia_less_silica_eV": 1.281, "slab_gap_eV": 2.97, "highest_filled_state_shares": {"O": 0.95, "Si": 0.0, "Hf": 0.04, "Ba": 0.0, "Sr": 0.0}, "lowest_empty_state_shares": {"O": 0.7, "Si": 0.27, "Hf": 0.0, "Ba": 0.03, "Sr": 0.01}, "threshold_shift_V": -2.774, "largest_force_left_eV_per_angstrom": 0.466, "dopants": {"Ba": {"effective_coordination_number": 5.01, "oxygen_bond_angstrom": 2.667, "share_of_its_oxygens_on_Si": 0.55, "share_of_its_oxygens_on_Hf": 0.52}, "Sr": {"effective_coordination_number": 4.37, "oxygen_bond_angstrom": 2.475, "share_of_its_oxygens_on_Si": 0.67, "share_of_its_oxygens_on_Hf": 0.44}}, "Si_O_Si_bridges": 42, "oxygens_on_one_Si": 12, "O_O_bonds": 0}, "HSE06_on_that_structure": {"vacuum_step_hafnia_less_silica_eV": 1.237, "slab_gap_eV": 3.945}, "structure_from_the_learned_potentials": {"cell_angstrom": [10.5, 10.5, 29.0], "elements": "O Si Si O O Si Si O O Si O O Si O O O O O Si O O O O O O O O O Si O O Si O O O Si Si O O O Si O O O Si O O Si O O Si Si Si O Si O O O O Si O O Si Si Si O Si Si O O O O Hf Hf O Hf Hf O O O Hf Hf O O O O O O O O O O Hf O O O Hf Hf Hf O O O O O O Hf O Hf O O O O O O O O O Hf Hf Hf O O O Hf O O O Hf O O Hf Hf Hf O O Hf O O Hf O O Hf O Hf O O O Ba O Ba Ba Ba O Ba O Sr O O Sr Ba", "tags": "1000101111101001001100001010101011101111000010000101110001101010001001101211121122121222121222211212211122211212112222212111111212112122221111221111111111111111", "positions_angstrom": [[10.33, 0.078, 9.758], [2.773, 7.508, 5.882], [5.548, 6.995, 6.686], [3.584, 1.217, 7.627], [2.518, 1.653, 9.975], [3.217, 6.475, 8.392], [0.008, 4.851, 10.389], [1.164, 3.766, 10.684], [4.332, 10.196, 9.79], [6.148, 0.335, 14.1], [8.329, 2.507, 8.987], [2.497, 7.604, 7.481], [1.956, 2.419, 11.295], [8.548, 8.969, 5.724], [0.393, 4.509, 6.46], [8.676, 7.846, 11.209], [6.854, 7.806, 7.198], [10.115, 5.268, 8.824], [3.884, 1.123, 9.25], [8.232, 5.172, 14.434], [9.142, 8.653, 8.294], [6.147, 5.694, 5.924], [2.276, 0.732, 5.494], [8.913, 0.657, 7.261], [0.258, 6.21, 11.276], [10.33, 0.14, 5.117], [0.44, 9.065, 11.911], [8.212, 4.478, 7.168], [10.43, 0.061, 11.388], [4.796, 1.503, 5.344], [9.156, 4.131, 10.996], [2.027, 4.667, 6.414], [3.165, 6.904, 9.946], [8.941, 0.296, 11.98], [5.039, 2.264, 9.621], [0.05, 9.358, 8.715], [5.318, 3.832, 9.4], [2.951, 2.623, 12.484], [6.435, 10.384, 12.356], [8.324, 7.299, 15.795], [6.69, 4.342, 6.625], [7.545, 0.778, 5.001], [4.416, 7.71, 5.73], [2.776, 3.269, 6.004], [7.478, 0.64, 11.365], [5.593, 3.934, 7.767], [2.401, 5.958, 5.446], [9.656, 5.201, 7.276], [9.346, 6.672, 6.665], [7.416, 2.261, 11.442], [8.824, 0.057, 5.729], [3.956, 6.068, 11.189], [10.251, 7.758, 11.0], [0.58, 8.123, 9.614], [1.202, 10.078, 5.822], [2.55, 5.073, 7.902], [4.798, 6.534, 8.046], [3.027, 6.094, 12.464], [4.254, 4.706, 10.243], [6.364, 1.635, 5.758], [6.743, 4.347, 10.026], [6.475, 1.238, 7.34], [7.933, 3.333, 10.329], [3.366, 1.736, 6.111], [7.773, 1.135, 8.323], [0.888, 9.844, 7.412], [8.276, 5.611, 15.992], [8.456, 7.984, 6.99], [6.737, 3.186, 5.513], [5.329, 6.873, 11.562], [7.424, 0.26, 9.722], [1.851, 8.677, 5.228], [2.759, 5.974, 18.444], [4.607, 2.181, 23.574], [4.472, 4.849, 18.356], [6.3, 5.844, 18.675], [1.102, 8.717, 19.82], [2.856, 1.033, 23.998], [0.802, 1.312, 11.887], [6.285, 7.316, 20.176], [2.854, 10.099, 22.47], [6.359, 10.097, 22.469], [4.171, 9.666, 17.823], [4.607, 3.434, 21.992], [2.322, 8.738, 14.974], [6.359, 8.724, 23.939], [9.857, 8.723, 23.95], [8.118, 8.686, 21.987], [8.163, 6.732, 18.565], [2.854, 6.285, 23.999], [6.435, 9.908, 20.319], [4.607, 0.71, 22.183], [9.854, 4.843, 22.475], [8.106, 5.962, 22.179], [6.358, 1.032, 23.997], [3.009, 9.931, 20.334], [8.145, 8.456, 19.878], [4.606, 7.432, 23.57], [1.058, 3.37, 19.928], [1.098, 8.686, 21.987], [8.109, 3.436, 21.99], [1.352, 10.016, 18.351], [6.27, 4.422, 20.185], [2.671, 2.181, 19.949], [1.106, 0.713, 22.181], [2.853, 4.845, 22.477], [4.605, 5.959, 22.184], [3.061, 0.731, 18.572], [2.37, 1.742, 16.955], [6.358, 3.474, 23.945], [8.014, 9.425, 18.012], [8.109, 0.713, 22.178], [4.587, 0.002, 14.345], [1.645, 3.797, 15.25], [1.105, 3.434, 21.994], [2.852, 8.725, 23.938], [6.356, 6.284, 23.997], [8.109, 2.18, 23.572], [6.356, 4.846, 22.474], [10.005, 5.947, 18.739], [4.608, 8.684, 21.987], [10.442, 2.322, 18.708], [3.122, 7.48, 19.687], [6.972, 8.529, 16.528], [1.249, 4.574, 18.237], [9.768, 9.92, 20.337], [9.981, 4.687, 20.303], [8.108, 7.432, 23.57], [3.125, 6.605, 16.598], [9.852, 3.472, 23.948], [4.458, 3.417, 19.856], [3.834, 8.39, 16.177], [1.103, 7.433, 23.571], [9.93, 7.451, 20.151], [9.853, 6.28, 23.999], [9.857, 10.094, 22.472], [9.856, 1.029, 23.999], [1.104, 5.96, 22.183], [4.8, 8.692, 19.744], [6.421, 1.895, 14.219], [5.557, 7.652, 17.815], [0.756, 2.932, 16.762], [2.856, 3.474, 23.95], [1.106, 2.179, 23.576], [7.191, 9.924, 15.008], [6.985, 5.16, 16.865], [5.462, 7.932, 15.159], [8.795, 2.747, 13.912], [4.926, 1.812, 18.847], [7.991, 1.604, 19.528], [3.304, 9.224, 12.537], [6.164, 8.404, 9.805], [2.779, 4.712, 20.334], [1.483, 6.077, 14.447], [10.004, 1.753, 15.852], [3.695, 2.438, 14.735], [9.64, 5.125, 16.766], [0.996, 7.223, 18.277], [7.126, 7.1, 13.308], [10.499, 9.836, 16.307]]}, "structure_after_r2SCAN": {"cell_angstrom": [10.5, 10.5, 29.0], "elements": "O Si Si O O Si Si O O Si O O Si O O O O O Si O O O O O O O O O Si O O Si O O O Si Si O O O Si O O O Si O O Si O O Si Si Si O Si O O O O Si O O Si Si Si O Si Si O O O O Hf Hf O Hf Hf O O O Hf Hf O O O O O O O O O O Hf O O O Hf Hf Hf O O O O O O Hf O Hf O O O O O O O O O Hf Hf Hf O O O Hf O O O Hf O O Hf Hf Hf O O Hf O O Hf O O Hf O Hf O O O Ba O Ba Ba Ba O Ba O Sr O O Sr Ba", "tags": "1000101111101001001100001010101011101111000010000101110001101010001001101211121122121222121222211212211122211212112222212111111212112122221111221111111111111111", "positions_angstrom": [[10.292, 0.084, 9.73], [2.773, 7.508, 5.882], [5.548, 6.995, 6.686], [3.584, 1.217, 7.627], [2.437, 1.664, 9.841], [3.217, 6.475, 8.392], [0.021, 4.862, 10.391], [1.158, 3.75, 10.68], [4.264, 10.216, 9.769], [6.232, 0.488, 13.99], [8.336, 2.517, 8.949], [2.497, 7.604, 7.481], [1.929, 2.385, 11.207], [8.548, 8.969, 5.724], [0.393, 4.509, 6.46], [8.684, 7.833, 11.031], [6.854, 7.806, 7.198], [10.115, 5.268, 8.824], [3.854, 1.147, 9.226], [8.63, 5.26, 13.91], [9.142, 8.653, 8.294], [6.147, 5.694, 5.924], [2.276, 0.732, 5.494], [8.913, 0.657, 7.261], [0.294, 6.226, 11.25], [10.33, 0.14, 5.117], [0.372, 9.069, 11.888], [8.212, 4.478, 7.168], [10.364, 0.053, 11.359], [4.796, 1.503, 5.344], [9.16, 4.147, 10.958], [2.027, 4.667, 6.414], [3.134, 6.86, 9.952], [8.888, 0.306, 11.945], [5.043, 2.23, 9.609], [0.05, 9.358, 8.715], [5.323, 3.797, 9.377], [3.057, 2.323, 12.283], [6.351, 10.458, 12.249], [8.727, 7.46, 15.191], [6.69, 4.342, 6.625], [7.545, 0.778, 5.001], [4.416, 7.71, 5.73], [2.776, 3.269, 6.004], [7.443, 0.673, 11.309], [5.593, 3.934, 7.767], [2.401, 5.958, 5.446], [9.656, 5.201, 7.276], [9.346, 6.672, 6.665], [7.413, 2.284, 11.369], [8.824, 0.057, 5.729], [3.968, 5.956, 11.13], [10.265, 7.759, 10.949], [0.63, 8.137, 9.587], [1.202, 10.078, 5.822], [2.55, 5.073, 7.902], [4.798, 6.534, 8.046], [3.152, 5.638, 12.419], [4.196, 4.642, 10.102], [6.364, 1.635, 5.758], [6.735, 4.35, 9.995], [6.475, 1.238, 7.34], [7.945, 3.355, 10.286], [3.366, 1.736, 6.111], [7.773, 1.135, 8.323], [0.888, 9.844, 7.412], [8.694, 5.785, 15.44], [8.456, 7.984, 6.99], [6.737, 3.186, 5.513], [5.376, 6.706, 11.386], [7.404, 0.258, 9.683], [1.851, 8.677, 5.228], [3.229, 6.158, 17.808], [5.097, 2.34, 22.946], [4.944, 5.022, 17.739], [6.76, 5.999, 18.128], [1.61, 8.873, 19.192], [3.346, 1.192, 23.37], [0.785, 1.284, 11.824], [6.767, 7.455, 19.605], [3.344, 10.258, 21.842], [6.849, 10.256, 21.841], [4.686, 9.84, 17.258], [5.096, 3.593, 21.364], [2.564, 8.923, 14.52], [6.849, 8.883, 23.311], [10.347, 8.882, 23.322], [8.608, 8.845, 21.359], [8.624, 6.888, 17.951], [3.344, 6.444, 23.371], [6.913, 10.061, 19.686], [5.097, 0.868, 21.555], [10.344, 5.002, 21.847], [8.596, 6.121, 21.551], [6.848, 1.191, 23.369], [3.499, 10.106, 19.706], [8.643, 8.601, 19.292], [5.096, 7.591, 22.943], [1.561, 3.559, 19.33], [1.588, 8.845, 21.359], [8.599, 3.595, 21.362], [1.873, 10.173, 17.717], [6.761, 4.551, 19.564], [3.161, 2.346, 19.338], [1.596, 0.872, 21.554], [3.343, 5.004, 21.849], [5.095, 6.118, 21.556], [3.562, 0.909, 17.974], [2.843, 1.99, 16.386], [6.848, 3.633, 23.317], [8.509, 9.558, 17.444], [8.599, 0.872, 21.551], [4.738, 0.051, 14.39], [1.899, 4.011, 14.733], [1.595, 3.593, 21.367], [3.342, 8.884, 23.311], [6.846, 6.443, 23.37], [8.599, 2.338, 22.944], [6.846, 5.005, 21.846], [10.476, 6.113, 18.145], [5.098, 8.843, 21.359], [10.9, 2.494, 18.154], [3.551, 7.656, 19.064], [7.376, 8.658, 16.061], [1.713, 4.75, 17.608], [10.253, 10.073, 19.697], [10.464, 4.849, 19.685], [8.598, 7.591, 22.942], [3.602, 6.816, 15.989], [10.342, 3.63, 23.32], [4.932, 3.581, 19.236], [4.228, 8.682, 15.587], [1.593, 7.592, 22.943], [10.435, 7.601, 19.534], [10.343, 6.439, 23.371], [10.347, 10.253, 21.844], [10.346, 1.188, 23.372], [1.594, 6.119, 21.555], [5.28, 8.848, 19.169], [6.354, 2.076, 13.933], [5.99, 7.796, 17.287], [1.156, 3.032, 16.238], [3.346, 3.633, 23.322], [1.596, 2.338, 22.949], [7.458, 10.304, 14.808], [7.385, 5.327, 16.268], [5.897, 8.134, 14.634], [8.818, 2.762, 13.812], [5.409, 1.998, 18.196], [8.449, 1.746, 18.944], [3.224, 10.1, 12.391], [6.062, 8.426, 9.813], [3.26, 4.881, 19.697], [1.563, 6.36, 14.255], [10.409, 1.803, 15.374], [4.023, 3.003, 14.406], [10.053, 5.282, 16.191], [1.439, 7.398, 17.594], [7.226, 6.967, 12.957], [10.834, 9.88, 15.837]]}, "run_times": ["melt and quench of 2 cells with the learned potential PET-MAD, 64 runs (160 atoms): 3,698 to 8,943 s each on 4 vCPUs (AMD EPYC, Intel Xeon).", "r²SCAN relaxation, 128 runs (160 atoms): 133 to 767 s each on 16 vCPUs (AMD EPYC, Intel Xeon).", "HSE06 single point, 4 runs (160 atoms): 456 to 1,087 s each on 16 vCPUs (AMD EPYC, Intel Xeon)."]}